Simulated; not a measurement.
{"formula": "Ni2Pd2SnSi", "space_group": "P4mm", "property": "relaxed structure and formation energy", "method": {"name": "r²SCAN", "program": "dft", "known_error": "On alloys and other crystals with few anions or none in our tests, it missed measured formation enthalpies by 0.05 eV per atom and volumes by 1.5% on average. Its competing phases and elements may have used any of our builds. Put on one zero, their energies agreed within 0.13 meV per atom in nine of ten, but about one magnetic run in fifty ended in another state."}, "notes": ["A learned potential took the relaxation's first steps, and DFT finished it. No distortion of lower symmetry was looked for, except any that an order of spins or orbitals brings, so the crystal may be unstable against one.", "The values with spin–orbit coupling rest on a further run, with no atom moved. All the others leave it out.", "The hull is built from a list of measured and predicted phases of these elements, in the same method. Most of those were relaxed by a learned potential and then loosely by DFT, which in a few left the potential's cell as it was.", "In our tests the cohesive energies of 22 transition metals missed by 0.4 eV per atom on average, and a compound carries its elements' errors in proportion.", "The states at the Fermi level are averaged over about 0.1 eV.", "A label such as Pd1 counts that element's sites, in the structure's order.", "Our list of phases has no other structure of this formula, so none was compared.", "r²SCAN puts grey tin, the reference for Sn, about 0.1 eV per atom too far below white tin, the metal (against the real difference in Mehl et al., arXiv:2010.07168). So a metal's formation energy can be about 0.1 eV too high for each Sn atom, as our fit to measured intermetallics also finds, with a wide scatter. That changes its energy above the hull only where elemental Sn is a competing phase."], "values": {"formation_energy_eV_per_atom": -0.459, "energy_above_hull_meV_per_atom": 69, "cohesive_energy_eV_per_atom": 4.7, "band_gap_eV": 0.0, "states_at_fermi_level_per_eV_per_atom": 0.19, "unenhanced_sommerfeld_coefficient_mJ_per_K2_per_mol_of_atoms": 0.45, "density_g_per_cm3": 9.26, "volume_Å3_per_atom": 14.25, "magnetic_order": "none", "formation_energy_with_spin_orbit_eV_per_atom": -0.456, "band_gap_with_spin_orbit_eV": 0.0, "states_at_fermi_level_with_spin_orbit_per_eV_per_atom": 0.19, "dimensions_of_bonding": 3, "is_polar": true, "nearest_neighbours_Å": {"Ni–Si": 2.27, "Pd–Si": 2.35, "Ni–Sn": 2.55}, "neighbours": {"Ni": "2 Si at 2.27 Å (106° apart), 2 Sn at 2.55 Å, 4 Ni at 2.56 Å and 2 Pd at 2.74 Å", "Pd1": "4 Si at 2.65 Å, 1 Sn at 2.67 Å, 4 Ni at 2.74 Å and 4 Pd at 3.06 Å", "Pd2": "1 Si at 2.35 Å, 4 Sn at 2.75 Å and 4 Pd at 3.06 Å", "Sn": "4 Ni at 2.55 Å and 5 Pd (1 at 2.67 and 4 at 2.75 Å)", "Si": "4 Ni at 2.27 Å and 5 Pd (1 at 2.35 and 4 at 2.65 Å)"}, "shortest_distances_of_other_pairs_Å": {"Sn–Sn": 3.62, "Si–Si": 3.62}, "lowest_mixture_of_other_formulas": [{"formula": "Ni2Si", "space_group": "Pnma", "share_of_atoms": 0.5, "formation_energy_eV_per_atom": -0.529, "structure_is_from": "the Materials Project"}, {"formula": "Pd2Sn", "space_group": "Pnma", "share_of_atoms": 0.5, "formation_energy_eV_per_atom": -0.528, "structure_is_from": "the Materials Project"}], "energy_above_that_mixture_meV_per_atom": 69}, "structure": {"cell": {"a": 3.623, "c": 6.515}, "sites": [["Ni", "2c", 0.5, 0, 0], ["Pd", "1a", 0, 0, 0.3147], ["Pd", "1b", 0.5, 0.5, 0.5716], ["Sn", "1a", 0, 0, 0.7242], ["Si", "1b", 0.5, 0.5, 0.211]], "relaxed_in": "r²SCAN", "before_relaxation": {"source": "a calculated one from the Open Quantum Materials Database", "space_group": "P4mm", "cell": {"a": 3.66, "c": 6.539}, "sites": [["Ni", "2c", 0.5, 0, 0], ["Pd", "1a", 0, 0, 0.3157], ["Pd", "1b", 0.5, 0.5, 0.5766], ["Sn", "1a", 0, 0, 0.7243], ["Si", "1b", 0.5, 0.5, 0.2133]]}}, "notes_on_the_results": {"notes": ["The formation energy is relative to ferromagnetic fcc Ni, fcc Pd (ferromagnetic in r²SCAN, unlike the real metal; the moments lower that metal by about 10 meV per Pd atom), grey Sn and diamond Si.", "No lower state came from starting with parallel spins.", "Its electrons could fill whole bands, but these overlap the next by at least 1.63 eV."]}, "run_times": {"relaxation_and_ground_state": ["The learned potential PET-OMat, first guess at the structure, which DFT may not use (6 atoms): 7 s on 4 vCPUs (AMD EPYC).", "r²SCAN single point, 5 runs (6 atoms): from 7 s (384 k-points, light settings) to 12 s (980 k-points) on 4 vCPUs (AMD EPYC), summing to 51 s.", "r²SCAN relaxation (6 atoms, 400 k-points, 6 steps): 18 s on 4 vCPUs (AMD EPYC).", "r²SCAN relaxation (6 atoms, 980 k-points, 4 steps): 9 s on 16 vCPUs (AMD EPYC).", "r²SCAN single point with band energies (6 atoms, 486 k-points, bands at 233 k-points): 24 s on 4 vCPUs (AMD EPYC).", "r²SCAN single point with density of states (6 atoms, 216 k-points, 1,728-point k-mesh for the density of states): 22 s on 4 vCPUs (AMD EPYC).", "r²SCAN+SOC single point with density of states (6 atoms, 216 k-points, 1,728-point k-mesh for the density of states): 15 s on 16 vCPUs (AMD EPYC).", "Together these used 15 vCPU-minutes."]}}